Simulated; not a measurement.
{"material": "amorphous Si₄₀Al₃₁Ti₁₉B₁₀ oxide", "nominal_atomic_percent": {"Al": 11.09, "B": 3.58, "O": 64.22, "Si": 14.31, "Ti": 6.8}, "how_its_cells_were_made": "The learned potential PET-MAD-S 1.6 cooled 6 melts of about 99 atoms (starting temperature 3900 to 4400 K) at 110 to 120 K/ps, with its pressure corrected to DFT's, to 45% of their starting temperature, and then to 300 K in a few ps. VASP, in r²SCAN+rVV10 without spin, then relaxed each glass's atoms and volume at 0 K. Springs kept the hot anions from pairing. So fast a quench leaves more disorder than a real glass has, and the composition may really crystallise or unmix.", "cell": "Number 4 of 6. One cell's values scatter about the glass's.", "atoms_in_the_cell": {"Al": 11, "B": 3, "O": 65, "Si": 15, "Ti": 7}, "structure": {"method": "A learned potential's quench, last relaxed in r²SCAN+rVV10 by our DFT code.", "cubic_cell_side_angstrom": 10.828, "positions_angstrom": {"Al": [[0.41, 6.6, 0.07], [10.72, 0.16, 7.24], [8.06, 9.24, 2.65], [6.71, 10.36, 10.8], [4.93, 5.93, 1.76], [0.08, 8.76, 2.04], [2.72, 1.53, 10.45], [1.13, 8.23, 7.99], [2.97, 3.48, 5.74], [1.15, 0.66, 1.7], [1.08, 9.61, 10.18]], "B": [[7.99, 9.99, 6.57], [1.44, 9.83, 5.14], [9.42, 0.89, 3.32]], "O": [[7.24, 5.89, 5.13], [7.84, 2.74, 6.45], [1.03, 7.37, 1.54], [5.03, 0.16, 4.22], [9.26, 1.69, 4.45], [7.87, 9.15, 0.77], [2.01, 4.36, 3.21], [0.92, 5.02, 10.61], [9.28, 9.95, 7.03], [2.82, 5.53, 8.84], [2.42, 3.05, 9.8], [9.76, 4.31, 6.31], [6.48, 3.88, 8.18], [6.62, 0.06, 9.15], [4.13, 9.14, 2.73], [7.3, 8.79, 6.79], [8.4, 0.03, 3.08], [4.86, 6.43, 7.18], [0.78, 8.66, 4.74], [5.5, 1.57, 7.35], [5.86, 3.04, 10.63], [4.03, 4.47, 1.4], [1.3, 0.46, 10.75], [4.26, 7.71, 9.13], [3.86, 2.61, 4.33], [2.57, 8.14, 7.05], [6.91, 0.91, 0.98], [4.08, 0.85, 9.63], [3.23, 5.21, 5.29], [5.12, 2.21, 2.28], [3.98, 7.19, 0.91], [0.72, 6.08, 4.82], [5.12, 5.77, 3.51], [0.78, 9.94, 8.44], [1.31, 3.14, 5.81], [2.75, 6.98, 3.39], [10.38, 9.29, 0.35], [4.58, 10.03, 7.66], [9.53, 8.39, 2.87], [8.69, 5.8, 2.96], [8.15, 6.1, 7.63], [0.83, 10.77, 5.83], [1.48, 9.81, 2.27], [10.53, 1.01, 2.53], [2.74, 10.01, 4.78], [0.93, 7.74, 9.64], [5.74, 4.08, 5.84], [8.73, 8.39, 9.2], [10.71, 7.51, 7.01], [7.46, 3.49, 1.81], [9.2, 7.34, 5.2], [4.76, 8.41, 5.25], [3.81, 3.42, 7.27], [5.32, 5.45, 9.73], [0.69, 4.21, 8.13], [7.13, 8.06, 3.54], [5.37, 9.31, 0.12], [7.91, 4.7, 10.27], [2.52, 1.84, 1.52], [2.73, 9.1, 0.06], [7.47, 0.18, 5.87], [6.64, 2.12, 4.32], [9.45, 6.84, 0.37], [10.46, 1.86, 7.45], [6.56, 6.13, 1.24]], "Si": [[5.18, 1.71, 3.87], [7.86, 1.64, 5.28], [0.15, 3.29, 6.91], [6.43, 2.4, 1.2], [4.2, 9.6, 4.26], [6.46, 4.28, 9.77], [2.14, 5.69, 4.14], [8.11, 6.86, 4.03], [1.72, 4.4, 9.36], [9.05, 8.36, 10.77], [4.16, 8.4, 10.61], [4.29, 6.1, 8.69], [5.39, 3.16, 7.18], [5.2, 0.46, 8.52], [10.82, 7.4, 5.36]], "Ti": [[4.31, 8.39, 7.06], [8.03, 5.21, 1.29], [2.72, 8.23, 2.05], [3.27, 3.3, 2.42], [8.69, 7.78, 7.47], [5.27, 5.76, 5.23], [8.03, 4.6, 6.49]]}}, "density": {"method": "The volume that VASP's r²SCAN+rVV10 gave after the learned potential's quench.", "known_error": "It was 4% from the measured density (root mean square) in 45 oxide glasses and dense films.", "g_per_cm3": 2.78}, "thermal_conductivity": {"method": "Calculated by the harmonic theory of Allen and Feldman, in r²SCAN+rVV10 without spin, by our plane-wave PAW DFT code. That relaxed the cell's atoms again at its volume, to 0.003 eV/Å, and found its force constants by perturbation theory, at 500 eV and Γ. They were interpolated to 4×4×4 wavevectors, with the long-ranged forces of the Born charges. A mode's diffusivity sums its couplings to the others by the heat flux, and we gave that sum's delta function a Gaussian's standard deviation of 1.5 meV, which is four spacings of the lower half of the modes. The modes have Bose–Einstein statistics, and the structure is frozen at every temperature. Anharmonicity, the long free paths of sound waves, any electrons' heat and a film's interfaces are left out.", "known_error": "It usually reads low, and it failed its check on films. For about 55 bulk oxide glasses at room temperature, it gave a median 0.8 of the measured value, and 0.65 to 1.1 for eight in ten. About a quarter of those were measured as diffusivities, which we multiplied by our own heat capacities. For 19 oxide and nitride films the median was 0.8 too, but that range was 0.5 to 1.6, and it predicted the changes between one laboratory's films no better than assuming none. In–Zn and In–Ga–Zn oxides read 0.45 to 0.75, and no oxide of Hf or Zr could be checked. Other temperatures are nearly unchecked, and the cold values can be much lower still, as Si₃N₄'s was at 100 K.", "at_300_k_w_per_m_k": 0.93, "along_x_y_and_z_at_300_k_w_per_m_k": [0.826, 1.0, 0.964], "by_temperature_w_per_m_k": {"100 K": 0.437, "150 K": 0.626, "200 K": 0.76, "250 K": 0.858, "300 K": 0.93, "400 K": 1.03, "500 K": 1.08, "600 K": 1.12}}, "dielectric_response": {"method": "Perturbation theory in r²SCAN+rVV10 by our DFT code, on a shifted 2×2×2 mesh, with the ions' part from the harmonic modes at Γ. One soft mode can dominate that part in a cell.", "known_error": "These weren't themselves checked against measurements. In 356 oxide cells both constants were a median 2% above those of a method in VASP, whose static constant erred by about 25% against measured oxides. That one was 1.6 to 1.8 times too high for five of nine films with much La or Zr, and only 0.4 to 0.6 of the four highest measured constants, those of Nb₂O₅, SrTa₂O₆, LaLuO₃ and a bismuth borate.", "electronic_dielectric_constant": 2.86, "static_dielectric_constant": 7.27, "mean_born_charges_e": {"Al": 2.84, "B": 2.28, "O": -1.83, "Si": 3.49, "Ti": 4.09}}, "run_times": ["r²SCAN+rVV10 relaxation, perturbation theory with a field and Allen–Feldman sums in our DFT code (101 atoms): 400 s on 16 vCPUs (AMD EPYC)."]}